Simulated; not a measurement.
{"formula": "AgCu2PS4", "space_group": "Pmn2_1", "property": "Seebeck coefficient against doping and temperature", "of": {"carriers": "holes"}, "method": {"name": "Boltzmann equation at a constant relaxation time, on r²SCAN's bands with spin–orbit coupling", "program": "The DFT code and BoltzTraP2 26.3.1", "known_error": "In our only tests with gaps over 1 eV in r²SCAN, on three oxides and TiCoSb, whose gaps reach 2.2 eV, it fell short of all 14 measured coefficients, typically by a third."}, "notes": ["BoltzTraP2 interpolated the bands from 102 k-points that symmetry leaves distinct, and misses further points near the edges by about 2 meV.", "Each mass is that of one parabolic band with as many holes and the same conductivity or Seebeck coefficient.", "The values without an axis are for grains of all orientations side by side.", "While one sign of carrier conducts, the coefficient depends on how the relaxation time changes with energy, and not on its length. The second set of values has scattering in proportion to the density of states, which in doped crystals missed measurements by more, nearly always falling short, and sometimes had the wrong sign.", "Doping only moves the Fermi level in the static crystal's bands, which is crude at 10²¹ per cm³. Phonon drag and polarons are left out, and whether the crystal can be so doped or so heated isn't calculated.", "The remaining notes are on the crystal's structure and ground state.", "r²SCAN puts Cu's and Ag's filled d levels too high, so such a compound's gap is typically 0.6 to 1.1 eV too narrow, and can close."], "structure": {"cell": {"a": 7.633, "b": 6.267, "c": 6.176}, "sites": [["Ag", "2a", 0, 0.1486, 0], ["Cu", "4b", 0.2486, 0.3187, 0.5009], ["P", "2a", 0, 0.8129, 0.5085], ["S", "2a", 0, 0.1343, 0.5937], ["S", "2a", 0, 0.779, 0.174], ["S", "4b", 0.2204, 0.6622, 0.6333]], "relaxed_in": "r²SCAN", "starting_structure": "a calculated one from the Materials Project"}, "values": {"net_doping_per_cm3": [1e+18, 1e+19, 1e+20, 1e+21], "seebeck_coefficient_microvolt_per_K": {"300 K": [472, 278, 115, 61], "600 K": [597, 400, 221, 116], "900 K": [694, 496, 307, 159]}, "seebeck_coefficient_with_scattering_by_density_of_states_microvolt_per_K": {"300 K": [413, 221, 57, -22], "600 K": [505, 308, 121, -11], "900 K": [577, 380, 187, 26]}, "seebeck_coefficient_by_axis_microvolt_per_K": {"a": {"300 K": [473, 279, 117, 67], "600 K": [601, 405, 226, 115], "900 K": [695, 498, 308, 155]}, "b": {"300 K": [468, 273, 105, 24], "600 K": [572, 375, 192, 84], "900 K": [662, 464, 275, 137]}, "c": {"300 K": [479, 285, 126, 79], "600 K": [626, 430, 253, 143], "900 K": [729, 532, 342, 184]}}, "conductivity_over_relaxation_time_1e18_per_ohm_m_s": {"300 K": [0.034, 0.33, 3.0, 16], "600 K": [0.026, 0.26, 2.4, 15], "900 K": [0.018, 0.18, 1.7, 13]}, "conductivity_over_relaxation_time_by_axis_1e18_per_ohm_m_s": {"a": {"300 K": [0.045, 0.44, 4.1, 25], "600 K": [0.035, 0.35, 3.2, 22], "900 K": [0.025, 0.25, 2.4, 18]}, "b": {"300 K": [0.037, 0.37, 3.2, 11], "600 K": [0.026, 0.26, 2.2, 10], "900 K": [0.016, 0.16, 1.4, 8.8]}, "c": {"300 K": [0.019, 0.19, 1.8, 14], "600 K": [0.016, 0.16, 1.6, 13], "900 K": [0.013, 0.13, 1.3, 11]}}, "undoped_seebeck_coefficient_microvolt_per_K": {"900 K": -236}, "undoped_seebeck_coefficient_with_scattering_by_density_of_states_microvolt_per_K": {"900 K": -665}, "undoped_seebeck_coefficient_by_axis_microvolt_per_K": {"a": {"900 K": -193}, "b": {"900 K": -93}, "c": {"900 K": -409}}, "undoped_conductivity_over_relaxation_time_1e18_per_ohm_m_s": {"900 K": 0.00036}, "undoped_conductivity_over_relaxation_time_by_axis_1e18_per_ohm_m_s": {"a": {"900 K": 0.00047}, "b": {"900 K": 0.00027}, "c": {"900 K": 0.00034}}, "undoped_carriers_of_each_sign_per_cm3": {"900 K": 7600000000000000.0}, "fermi_level_below_the_valence_band_top_eV": {"300 K": [-0.08, -0.01, 0.08, 0.24], "600 K": [-0.22, -0.1, 0.03, 0.21], "900 K": [-0.41, -0.24, -0.05, 0.16]}, "conductivity_mass_in_electron_masses": {"300 K": [0.84, 0.85, 0.93, 1.7], "600 K": [1.1, 1.1, 1.2, 1.9], "900 K": [1.6, 1.6, 1.7, 2.2]}, "seebeck_mass_in_electron_masses": {"300 K": [0.85, 0.85, 0.92, 2.1], "600 K": [1.1, 1.1, 1.2, 2.2], "900 K": [1.6, 1.6, 1.7, 2.2]}, "highest_power_factor_over_relaxation_time_1e10_W_per_m_K2_s": {"300 K": 6.1, "600 K": 20, "900 K": 32}, "doping_at_that_power_factor_per_cm3": {"300 K": 1e+21, "600 K": 1e+21, "900 K": 1e+21}, "seebeck_coefficient_at_that_power_factor_microvolt_per_K": {"300 K": 61, "600 K": 116, "900 K": 159}, "with_a_coefficient_of_at_least_100_microvolt_per_K": {"highest_power_factor_over_relaxation_time_1e10_W_per_m_K2_s": {"300 K": 4.0}, "doping_at_that_power_factor_per_cm3": {"300 K": 1e+20}, "seebeck_coefficient_at_that_power_factor_microvolt_per_K": {"300 K": 100}}, "gap_of_these_bands_eV": 1.52}, "ground_state": {"method": "r²SCAN", "program": "dft", "energy_above_hull_meV_per_atom": 0, "magnetic_order": "none"}, "notes_on_the_results": {"notes": ["The bands have a gap of 1.52 eV, against a gap of 1.52 eV without spin–orbit coupling.", "Within 0.3 eV of their top, the valence bands have maxima at the zone-boundary point k = (0, 0.5, 0) (one valley), at Γ (one valley, 0.14 eV lower), at Γ (one valley, 0.21 eV lower), at Γ (one valley, 0.24 eV lower) and further off at other points. Here k is in the reciprocal axes of the conventional cell. Valleys with a barrier of under 15 meV between them count as one.", "The undoped values hang on the gap, and the coefficient above all on the assumption that electrons and holes have the same relaxation time. At 900 K they hold only for a perfect crystal, since a real one's defects can outnumber so few carriers. At 300 and 600 K the gap is too wide for the sums to give them.", "The highest power factor is sought among the dopings of 10¹⁷ to 10²¹ per cm³ that give the coefficient the carriers' own sign, and leave the Fermi level within 0.5 eV of the gap. At 300, 600 and 900 K it is still rising at one of those limits. At 300 K its coefficient is under 100 μV/K in size, so the carriers' own conduction of heat would leave a poor thermoelectric."]}, "run_times": {"this_property": ["r²SCAN+SOC single point with band energies, 3 runs (16 atoms, 36 k-points): from 46 s (bands at 26 k-points) to 2.1 min (bands at 76 k-points) on 16 vCPUs (AMD EPYC), summing to 5.0 min.", "BoltzTraP2, band interpolation and Boltzmann transport (16 atoms, 26 bands, 102 irreducible k-points): 9 s on 4 vCPUs (AMD EPYC).", "BoltzTraP2, band interpolation and search for valleys (16 atoms, 26 bands, 102 irreducible k-points): 4 s on 4 vCPUs (AMD EPYC).", "Together these used 81 vCPU-minutes."]}}